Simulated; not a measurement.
{"material": "amorphous Al₀.₅Ho₀.₅O₁.₂₉N₀.₁₄ on 4H-SiC", "family": "amorphous insulators on GaN and silicon carbide", "design": {"channel": "4H-SiC", "host": "Ho", "guest": "Al", "share": 0.5, "nitrogen": 0.1}, "what": "one periodic stack of amorphous Al₀.₅Ho₀.₅O₁.₂₉N₀.₁₄ and 4H-SiC(0001), with two interfaces", "formula": "Al22Ho22C120H24N8O66Si120", "method": "Quenched from the melt with the learned potential PET-MAD, and partly relaxed in r²SCAN (our DFT code) with the channel's inner planes held. The barriers use this stack's line-up, HSE06 edges for the channel, and dielectric-dependent PBE0 edges for the vibrating glass. The channel is two mirrored halves, whose backs are capped with hydrogen and face each other across a gap.", "check_against_measurements": {"summary": "Barriers for holes were compared with 18 photoemission values from three groups, mostly of simple oxides on GaN. A change of insulator within one group's values was 0.63 eV off, against 1.03 eV for predicting no change, but among the metal oxides alone it was hardly better than predicting no change. Barriers for electrons failed the same check (1.6 eV off, no better than no change), and oxynitrides, the interface's own dipole and the other properties are unchecked.", "properties": {"barrier for holes": {"bar": "missed, with an error in a change of 0.63 eV, where 0.5 was allowed and predicting no change gives 1.03", "least_change_taken_as_resolved": "0.65 eV"}}, "failed": {"barrier for electrons": "an error in a change of 1.63 eV, against a bar of 0.50 and 1.60 for predicting no change"}}, "known_limit": "Against 12 measured cases on GaN and SiC, ten of this method's conduction edges were within about 0.8 eV, as often high as low. MgO's was about 3 eV too low, and that of an oxide of Al and Ti 1.5 eV too high. So a change in the barrier for electrons between insulators was no better than predicting none. Where our DFT code holds a lanthanide's 4f shell in the core, it uses pslibrary's PAW files with an added f projector. That projector was set by agreement with VASP, so a repeat in VASP isn't wholly independent.", "caveats": ["The learned potential treated Ho as Y. DFT has Ho with its 4f shell in the core, so the edges leave out any 4f levels.", "By our own rule, a cell is partly crystallised if its cations' strongest Bragg peak is over half a perfect crystal's. Glassy ones have 0.15 to 0.4 of it, and some lie between.", "The hybrid's gaps of these glasses can miss those of real films by about 2 eV either way. Silica's is 9.9 eV against a measured 8.9 (Afanas'ev and Stesmans, 2000), and MgO's barriers on GaN are 2.3 eV for holes and 0.1 for electrons, against a measured 1.2 and 2.8 (Supardan and colleagues, 2019)."], "against_photoemission": "This very pair wasn't compared. In the check's Al₂O₃ on 4H-SiC, the insulator's conduction edge over the channel's valence edge is 0.82 eV below one group's measured value, and the barrier for holes is 0.71 eV above one group's measured value. In the check's Al₂Hf₂O₇ on 4H-SiC, the insulator's conduction edge over the channel's valence edge is 0.24 eV below one group's measured value, and the barrier for holes is 1.01 eV above one group's measured value. Nitrogen moves the valence edge, and this design may miss by another amount.", "quench_ps": 13.8, "partly_crystallised": false, "strongest_bragg_peak_of_the_cations": 0.27, "barriers_ev": {"electrons": 0.533, "holes": 1.642}, "r2scan_gap_at_one_k_point_ev": 2.824, "largest_force_left_ev_angstrom": 0.136, "structure_from_learned_potential": {"lattice_angstrom": [[9.228, 5.328, 0.0], [-9.228, 5.328, 0.0], [0.0, 0.0, 45.812]], "sites_fractional": [["Si", 0.0015, 0.5026, 0.5999], ["Si", 0.1665, 0.8347, 0.5999], ["Si", 0.9993, 0.0059, 0.5972], ["Si", 0.1746, 0.3384, 0.599], ["Si", 0.3363, 0.6646, 0.5986], ["Si", 0.3376, 0.1705, 0.5993], ["Si", 0.5078, 0.5057, 0.5991], ["Si", 0.6686, 0.8384, 0.596], ["Si", 0.5023, 0.0044, 0.5986], ["Si", 0.6683, 0.3319, 0.5966], ["Si", 0.8346, 0.6695, 0.5982], ["Si", 0.8344, 0.1695, 0.5965], ["C", 0.1687, 0.6681, 0.5858], ["C", 0.3336, 0.0012, 0.5859], ["C", 0.1703, 0.1698, 0.5849], ["C", 0.3387, 0.5019, 0.5842], ["C", 0.4993, 0.8355, 0.5848], ["C", 0.5027, 0.3357, 0.5846], ["C", 0.6712, 0.6715, 0.5841], ["C", 0.834, 0.0038, 0.5829], ["C", 0.6676, 0.1667, 0.583], ["C", 0.8357, 0.5026, 0.585], ["C", 0.0013, 0.8366, 0.5852], ["C", 0.0044, 0.3374, 0.5858], ["Si", 0.1669, 0.6668, 0.5439], ["Si", 0.333, 1.0, 0.5439], ["Si", 0.1678, 0.1676, 0.5435], ["Si", 0.3342, 0.5001, 0.5433], ["Si", 0.4993, 0.8336, 0.5433], ["Si", 0.4999, 0.3336, 0.5434], ["Si", 0.6674, 0.667, 0.543], ["Si", 0.8334, 0.0006, 0.5424], ["Si", 0.6663, 0.1662, 0.5425], ["Si", 0.834, 0.5007, 0.5434], ["Si", 0.0002, 0.8338, 0.5435], ["Si", 0.0012, 0.3347, 0.5437], ["C", 0.1667, 0.5, 0.5296], ["C", 0.3333, 0.8333, 0.5296], ["C", 0.1667, 1.0, 0.5296], ["C", 0.3333, 0.3333, 0.5296], ["C", 0.5, 0.6667, 0.5296], ["C", 0.5, 0.1667, 0.5296], ["C", 0.6667, 0.5, 0.5296], ["C", 0.8333, 0.8333, 0.5296], ["C", 0.6667, 1.0, 0.5296], ["C", 0.8333, 0.3333, 0.5296], ["C", 0.0, 0.6667, 0.5296], ["C", 0.0, 0.1667, 0.5296], ["Si", 0.1667, 0.5, 0.4883], ["Si", 0.3333, 0.8333, 0.4883], ["Si", 0.1667, 1.0, 0.4883], ["Si", 0.3333, 0.3333, 0.4883], ["Si", 0.5, 0.6667, 0.4883], ["Si", 0.5, 0.1667, 0.4883], ["Si", 0.6667, 0.5, 0.4883], ["Si", 0.8333, 0.8333, 0.4883], ["Si", 0.6667, 1.0, 0.4883], ["Si", 0.8333, 0.3333, 0.4883], ["Si", 0.0, 0.6667, 0.4883], ["Si", 0.0, 0.1667, 0.4883], ["C", 0.1667, 0.6667, 0.4745], ["C", 0.3333, 0.0, 0.4745], ["C", 0.1667, 0.1667, 0.4745], ["C", 0.3333, 0.5, 0.4745], ["C", 0.5, 0.8333, 0.4745], ["C", 0.5, 0.3333, 0.4745], ["C", 0.6667, 0.6667, 0.4745], ["C", 0.8333, 0.0, 0.4745], ["C", 0.6667, 0.1667, 0.4745], ["C", 0.8333, 0.5, 0.4745], ["C", 0.0, 0.8333, 0.4745], ["C", 0.0, 0.3333, 0.4745], ["Si", 0.1667, 0.6667, 0.4333], ["Si", 0.3333, 0.0, 0.4333], ["Si", 0.1667, 0.1667, 0.4333], ["Si", 0.3333, 0.5, 0.4333], ["Si", 0.5, 0.8333, 0.4333], ["Si", 0.5, 0.3333, 0.4333], ["Si", 0.6667, 0.6667, 0.4333], ["Si", 0.8333, 0.0, 0.4333], ["Si", 0.6667, 0.1667, 0.4333], ["Si", 0.8333, 0.5, 0.4333], ["Si", 0.0, 0.8333, 0.4333], ["Si", 0.0, 0.3333, 0.4333], ["C", 1.0, 0.5, 0.4197], ["C", 0.1667, 0.8333, 0.4197], ["C", 0.0, 0.0, 0.4197], ["C", 0.1667, 0.3333, 0.4197], ["C", 0.3333, 0.6667, 0.4197], ["C", 0.3333, 0.1667, 0.4197], ["C", 0.5, 0.5, 0.4197], ["C", 0.6667, 0.8333, 0.4197], ["C", 0.5, 1.0, 0.4197], ["C", 0.6667, 0.3333, 0.4197], ["C", 0.8333, 0.6667, 0.4197], ["C", 0.8333, 0.1667, 0.4197], ["Si", 1.0, 0.5, 0.3783], ["Si", 0.1667, 0.8333, 0.3783], ["Si", 0.0, 0.0, 0.3783], ["Si", 0.1667, 0.3333, 0.3783], ["Si", 0.3333, 0.6667, 0.3783], ["Si", 0.3333, 0.1667, 0.3783], ["Si", 0.5, 0.5, 0.3783], ["Si", 0.6667, 0.8333, 0.3783], ["Si", 0.5, 1.0, 0.3783], ["Si", 0.6667, 0.3333, 0.3783], ["Si", 0.8333, 0.6667, 0.3783], ["Si", 0.8333, 0.1667, 0.3783], ["C", 0.1667, 0.6667, 0.3646], ["C", 0.3333, 0.0, 0.3646], ["C", 0.1667, 0.1667, 0.3646], ["C", 0.3333, 0.5, 0.3646], ["C", 0.5, 0.8333, 0.3646], ["C", 0.5, 0.3333, 0.3646], ["C", 0.6667, 0.6667, 0.3646], ["C", 0.8333, 0.0, 0.3646], ["C", 0.6667, 0.1667, 0.3646], ["C", 0.8333, 0.5, 0.3646], ["C", 0.0, 0.8333, 0.3646], ["C", 0.0, 0.3333, 0.3646], ["H", 0.1667, 0.6667, 0.3412], ["H", 0.3333, 0.0, 0.3412], ["H", 0.1667, 0.1667, 0.3412], ["H", 0.3333, 0.5, 0.3412], ["H", 0.5, 0.8333, 0.3412], ["H", 0.5, 0.3333, 0.3412], ["H", 0.6667, 0.6667, 0.3412], ["H", 0.8333, 0.0, 0.3412], ["H", 0.6667, 0.1667, 0.3412], ["H", 0.8333, 0.5, 0.3412], ["H", 0.0, 0.8333, 0.3412], ["H", 0.0, 0.3333, 0.3412], ["Si", 0.0021, 0.504, 0.0002], ["Si", 0.1622, 0.8352, 0.0005], ["Si", 0.0051, 0.0048, 0.9987], ["Si", 0.1704, 0.3373, 0.0017], ["Si", 0.3322, 0.6696, 0.0011], ["Si", 0.3366, 0.1772, 0.9984], ["Si", 0.4974, 0.5075, 0.0013], ["Si", 0.6637, 0.8414, 0.9994], ["Si", 0.4957, 0.0049, 0.9995], ["Si", 0.6719, 0.3446, 0.0], ["Si", 0.8283, 0.677, 0.9974], ["Si", 0.835, 0.1693, 0.9977], ["C", 0.166, 0.6698, 0.0144], ["C", 0.3312, 0.0066, 0.013], ["C", 0.169, 0.17, 0.0137], ["C", 0.332, 0.5044, 0.0153], ["C", 0.4988, 0.8397, 0.0139], ["C", 0.5022, 0.3403, 0.0135], ["C", 0.664, 0.674, 0.0132], ["C", 0.8351, 0.0044, 0.0122], ["C", 0.6678, 0.1712, 0.0118], ["C", 0.8367, 0.5107, 0.0129], ["C", 0.9971, 0.8363, 0.0132], ["C", 0.9993, 0.3345, 0.0129], ["Si", 0.1663, 0.667, 0.0552], ["Si", 0.3329, 0.0015, 0.0546], ["Si", 0.1672, 0.1665, 0.0549], ["Si", 0.3331, 0.5008, 0.0558], ["Si", 0.5, 0.8346, 0.055], ["Si", 0.5002, 0.3342, 0.0548], ["Si", 0.6667, 0.6682, 0.0547], ["Si", 0.8337, 0.0008, 0.0543], ["Si", 0.6671, 0.1672, 0.0542], ["Si", 0.8342, 0.5027, 0.0545], ["Si", 0.9991, 0.8334, 0.0546], ["Si", 0.9993, 0.3329, 0.0547], ["C", 0.1667, 0.5, 0.0686], ["C", 0.3333, 0.8333, 0.0686], ["C", 0.1667, 1.0, 0.0686], ["C", 0.3333, 0.3333, 0.0686], ["C", 0.5, 0.6667, 0.0686], ["C", 0.5, 0.1667, 0.0686], ["C", 0.6667, 0.5, 0.0686], ["C", 0.8333, 0.8333, 0.0686], ["C", 0.6667, 1.0, 0.0686], ["C", 0.8333, 0.3333, 0.0686], ["C", 0.0, 0.6667, 0.0686], ["C", 0.0, 0.1667, 0.0686], ["Si", 0.1667, 0.5, 0.1099], ["Si", 0.3333, 0.8333, 0.1099], ["Si", 0.1667, 1.0, 0.1099], ["Si", 0.3333, 0.3333, 0.1099], ["Si", 0.5, 0.6667, 0.1099], ["Si", 0.5, 0.1667, 0.1099], ["Si", 0.6667, 0.5, 0.1099], ["Si", 0.8333, 0.8333, 0.1099], ["Si", 0.6667, 1.0, 0.1099], ["Si", 0.8333, 0.3333, 0.1099], ["Si", 0.0, 0.6667, 0.1099], ["Si", 0.0, 0.1667, 0.1099], ["C", 0.1667, 0.6667, 0.1237], ["C", 0.3333, 0.0, 0.1237], ["C", 0.1667, 0.1667, 0.1237], ["C", 0.3333, 0.5, 0.1237], ["C", 0.5, 0.8333, 0.1237], ["C", 0.5, 0.3333, 0.1237], ["C", 0.6667, 0.6667, 0.1237], ["C", 0.8333, 0.0, 0.1237], ["C", 0.6667, 0.1667, 0.1237], ["C", 0.8333, 0.5, 0.1237], ["C", 0.0, 0.8333, 0.1237], ["C", 0.0, 0.3333, 0.1237], ["Si", 0.1667, 0.6667, 0.1649], ["Si", 0.3333, 0.0, 0.1649], ["Si", 0.1667, 0.1667, 0.1649], ["Si", 0.3333, 0.5, 0.1649], ["Si", 0.5, 0.8333, 0.1649], ["Si", 0.5, 0.3333, 0.1649], ["Si", 0.6667, 0.6667, 0.1649], ["Si", 0.8333, 0.0, 0.1649], ["Si", 0.6667, 0.1667, 0.1649], ["Si", 0.8333, 0.5, 0.1649], ["Si", 0.0, 0.8333, 0.1649], ["Si", 0.0, 0.3333, 0.1649], ["C", 1.0, 0.5, 0.1785], ["C", 0.1667, 0.8333, 0.1785], ["C", 0.0, 0.0, 0.1785], ["C", 0.1667, 0.3333, 0.1785], ["C", 0.3333, 0.6667, 0.1785], ["C", 0.3333, 0.1667, 0.1785], ["C", 0.5, 0.5, 0.1785], ["C", 0.6667, 0.8333, 0.1785], ["C", 0.5, 1.0, 0.1785], ["C", 0.6667, 0.3333, 0.1785], ["C", 0.8333, 0.6667, 0.1785], ["C", 0.8333, 0.1667, 0.1785], ["Si", 1.0, 0.5, 0.2198], ["Si", 0.1667, 0.8333, 0.2198], ["Si", 0.0, 0.0, 0.2198], ["Si", 0.1667, 0.3333, 0.2198], ["Si", 0.3333, 0.6667, 0.2198], ["Si", 0.3333, 0.1667, 0.2198], ["Si", 0.5, 0.5, 0.2198], ["Si", 0.6667, 0.8333, 0.2198], ["Si", 0.5, 1.0, 0.2198], ["Si", 0.6667, 0.3333, 0.2198], ["Si", 0.8333, 0.6667, 0.2198], ["Si", 0.8333, 0.1667, 0.2198], ["C", 0.1667, 0.6667, 0.2336], ["C", 0.3333, 0.0, 0.2336], ["C", 0.1667, 0.1667, 0.2336], ["C", 0.3333, 0.5, 0.2336], ["C", 0.5, 0.8333, 0.2336], ["C", 0.5, 0.3333, 0.2336], ["C", 0.6667, 0.6667, 0.2336], ["C", 0.8333, 0.0, 0.2336], ["C", 0.6667, 0.1667, 0.2336], ["C", 0.8333, 0.5, 0.2336], ["C", 0.0, 0.8333, 0.2336], ["C", 0.0, 0.3333, 0.2336], ["H", 0.1667, 0.6667, 0.257], ["H", 0.3333, 0.0, 0.257], ["H", 0.1667, 0.1667, 0.257], ["H", 0.3333, 0.5, 0.257], ["H", 0.5, 0.8333, 0.257], ["H", 0.5, 0.3333, 0.257], ["H", 0.6667, 0.6667, 0.257], ["H", 0.8333, 0.0, 0.257], ["H", 0.6667, 0.1667, 0.257], ["H", 0.8333, 0.5, 0.257], ["H", 0.0, 0.8333, 0.257], ["H", 0.0, 0.3333, 0.257], ["O", 0.2385, 0.5199, 0.7806], ["Ho", 0.0027, 0.3951, 0.6845], ["Ho", 0.9266, 0.0435, 0.8751], ["Ho", 0.3863, 0.7583, 0.7541], ["Ho", 0.1637, 0.1566, 0.6643], ["O", 0.5156, 0.0169, 0.6346], ["N", 0.7674, 0.0143, 0.8406], ["O", 0.8312, 0.9199, 0.9179], ["Ho", 0.0081, 0.8632, 0.8143], ["N", 0.0212, 0.8411, 0.7438], ["O", 0.1937, 0.3499, 0.6348], ["Al", 0.7803, 0.3857, 0.776], ["O", 0.2393, 0.3573, 0.9117], ["O", 0.1575, 0.5352, 0.841], ["Ho", 0.634, 0.0778, 0.7204], ["Al", 0.7518, 0.1746, 0.8326], ["Al", 0.9941, 0.5178, 0.8285], ["O", 0.3448, 0.3546, 0.6817], ["O", 0.8406, 0.1622, 0.9604], ["Ho", 0.0558, 0.3581, 0.9327], ["O", 0.6434, 0.2619, 0.7496], ["O", 0.5014, 0.4206, 0.9176], ["O", 0.001, 0.6349, 0.6894], ["O", 0.0207, 0.5134, 0.9017], ["N", 0.7076, 0.2823, 0.6887], ["Al", 0.68, 0.1691, 0.6542], ["O", 0.679, 0.0201, 0.6753], ["O", 0.3323, 0.6784, 0.9656], ["O", 0.5307, 0.8885, 0.7932], ["O", 0.466, 0.8501, 0.7126], ["O", 0.9235, 0.2277, 0.8947], ["Ho", 0.514, 0.0949, 0.7884], ["O", 0.4963, 0.3413, 0.854], ["Al", 0.8707, 0.3561, 0.8853], ["O", 0.156, 0.6605, 0.7437], ["N", 0.774, 0.7437, 0.7926], ["O", 0.535, 0.6827, 0.885], ["O", 0.6868, 0.3604, 0.9648], ["Ho", 0.5385, 0.2247, 0.9309], ["O", 0.3955, 0.0771, 0.8977], ["Al", 0.0826, 0.4924, 0.7618], ["O", 0.3096, 0.7972, 0.9145], ["Ho", 0.535, 0.3515, 0.6638], ["Al", 0.449, 0.9447, 0.8962], ["Al", 0.9445, 0.8585, 0.9389], ["N", 0.8397, 0.5372, 0.7459], ["O", 0.7572, 0.1979, 0.7937], ["O", 0.019, 0.6895, 0.8374], ["Ho", 0.8716, 0.5419, 0.9362], ["O", 0.8236, 0.1633, 0.6326], ["N", 0.8147, 0.6927, 0.9597], ["Ho", 0.2279, 0.0395, 0.7498], ["Ho", 0.1304, 0.7294, 0.882], ["O", 0.3445, 0.6512, 0.6343], ["O", 0.2323, 0.512, 0.6858], ["O", 0.9919, 0.7698, 0.9115], ["Al", 0.2538, 0.487, 0.8176], ["O", 0.9677, 0.1607, 0.6805], ["O", 0.3437, 0.1767, 0.6352], ["O", 0.3981, 0.986, 0.7501], ["O", 0.0432, 0.369, 0.7331], ["Al", 0.3176, 0.8229, 0.9515], ["Ho", 0.6114, 0.6686, 0.9312], ["Al", 0.997, 0.6697, 0.6524], ["Ho", 0.3398, 0.0962, 0.8537], ["O", 0.7391, 0.7511, 0.7312], ["O", 0.5676, 0.1497, 0.8364], ["O", 0.668, 0.3092, 0.6319], ["O", 0.7851, 0.0356, 0.7423], ["O", 0.9945, 0.5131, 0.6362], ["O", 0.3084, 0.2788, 0.7673], ["Ho", 0.551, 0.5413, 0.7889], ["Ho", 0.4008, 0.4551, 0.8758], ["O", 0.0291, 0.0634, 0.7904], ["O", 0.1899, 0.34, 0.9662], ["O", 0.6776, 0.8475, 0.6321], ["O", 0.4571, 0.5769, 0.7434], ["O", 0.8366, 0.6705, 0.6357], ["Ho", 0.7874, 0.9856, 0.7878], ["Al", 0.017, 0.679, 0.7274], ["O", 0.1618, 0.1233, 0.7135], ["O", 0.4787, 0.513, 0.9658], ["N", 0.8303, 0.3668, 0.8469], ["O", 0.654, 0.4004, 0.8011], ["Al", 0.7388, 0.0045, 0.9374], ["O", 0.006, 0.4933, 0.9643], ["Ho", 0.5344, 0.8131, 0.8435], ["O", 0.3812, 0.8796, 0.8603], ["Al", 0.7085, 0.398, 0.72], ["O", 0.1465, 0.82, 0.6358], ["O", 0.2792, 0.067, 0.804], ["O", 0.4729, 0.9949, 0.9633], ["Al", 0.3472, 0.4987, 0.6578], ["O", 0.9634, 0.473, 0.7907], ["Al", 0.8338, 0.0176, 0.6559], ["Ho", 0.465, 0.824, 0.6674], ["O", 0.737, 0.3559, 0.9069], ["O", 0.4454, 0.5912, 0.8245], ["O", 0.0191, 0.005, 0.9633], ["Al", 0.8372, 0.7125, 0.757], ["O", 0.5409, 0.6683, 0.6802], ["O", 0.6095, 0.4759, 0.7056], ["O", 0.8272, 0.8603, 0.675], ["O", 0.0911, 0.9948, 0.855], ["Al", 0.3445, 0.3585, 0.9437], ["Al", 0.2079, 0.1957, 0.7994], ["Al", 0.6472, 0.3462, 0.8384], ["O", 0.6551, 0.8542, 0.963], ["Al", 0.688, 0.7075, 0.6535], ["O", 0.1648, 0.8264, 0.9649], ["Al", 0.5834, 0.6236, 0.7146], ["Ho", 0.9127, 0.9691, 0.7165], ["N", 0.5279, 0.525, 0.6361], ["Ho", 0.2543, 0.3693, 0.7266], ["O", 0.3536, 0.2086, 0.9621], ["O", 0.9852, 0.0239, 0.6322], ["O", 0.6189, 0.0116, 0.912], ["O", 0.231, 0.3157, 0.8273]]}, "structure_after_r2scan": {"lattice_angstrom": [[9.228, 5.328, 0.0], [-9.228, 5.328, 0.0], [0.0, 0.0, 45.812]], "sites_fractional": [["Si", 0.0006, 0.4973, 0.5999], ["Si", 0.1646, 0.8292, 0.6003], ["Si", 0.9978, 0.0005, 0.5972], ["Si", 0.1721, 0.3326, 0.5991], ["Si", 0.3348, 0.6592, 0.599], ["Si", 0.3364, 0.165, 0.5993], ["Si", 0.5061, 0.4998, 0.5994], ["Si", 0.6676, 0.8331, 0.5964], ["Si", 0.5011, 0.9986, 0.599], ["Si", 0.6675, 0.3265, 0.5971], ["Si", 0.8337, 0.664, 0.5983], ["Si", 0.8332, 0.1644, 0.597], ["C", 0.168, 0.6639, 0.586], ["C", 0.3326, 0.9962, 0.5862], ["C", 0.169, 0.1651, 0.585], ["C", 0.3368, 0.4968, 0.5845], ["C", 0.4986, 0.8306, 0.5852], ["C", 0.5021, 0.3312, 0.5848], ["C", 0.6699, 0.6666, 0.5844], ["C", 0.8324, 0.9992, 0.5832], ["C", 0.6667, 0.1621, 0.5834], ["C", 0.8346, 0.4978, 0.5852], ["C", 0.0001, 0.8321, 0.5853], ["C", 0.0027, 0.3323, 0.586], ["Si", 0.1669, 0.6661, 0.5441], ["Si", 0.3328, 0.9989, 0.544], ["Si", 0.1676, 0.1667, 0.5436], ["Si", 0.3339, 0.4991, 0.5435], ["Si", 0.4992, 0.8328, 0.5435], ["Si", 0.4999, 0.3329, 0.5436], ["Si", 0.6673, 0.6663, 0.5432], ["Si", 0.833, 0.9999, 0.5426], ["Si", 0.6662, 0.1653, 0.5428], ["Si", 0.8336, 0.4998, 0.5435], ["Si", 0.0, 0.833, 0.5436], ["Si", 0.0008, 0.3337, 0.5438], ["C", 0.1667, 0.5, 0.5296], ["C", 0.3333, 0.8333, 0.5296], ["C", 0.1667, 1.0, 0.5296], ["C", 0.3333, 0.3333, 0.5296], ["C", 0.5, 0.6667, 0.5296], ["C", 0.5, 0.1667, 0.5296], ["C", 0.6667, 0.5, 0.5296], ["C", 0.8333, 0.8333, 0.5296], ["C", 0.6667, 1.0, 0.5296], ["C", 0.8333, 0.3333, 0.5296], ["C", 0.0, 0.6667, 0.5296], ["C", 0.0, 0.1667, 0.5296], ["Si", 0.1667, 0.5, 0.4883], ["Si", 0.3333, 0.8333, 0.4883], ["Si", 0.1667, 1.0, 0.4883], ["Si", 0.3333, 0.3333, 0.4883], ["Si", 0.5, 0.6667, 0.4883], ["Si", 0.5, 0.1667, 0.4883], ["Si", 0.6667, 0.5, 0.4883], ["Si", 0.8333, 0.8333, 0.4883], ["Si", 0.6667, 1.0, 0.4883], ["Si", 0.8333, 0.3333, 0.4883], ["Si", 0.0, 0.6667, 0.4883], ["Si", 0.0, 0.1667, 0.4883], ["C", 0.1667, 0.6667, 0.4745], ["C", 0.3333, 0.0, 0.4745], ["C", 0.1667, 0.1667, 0.4745], ["C", 0.3333, 0.5, 0.4745], ["C", 0.5, 0.8333, 0.4745], ["C", 0.5, 0.3333, 0.4745], ["C", 0.6667, 0.6667, 0.4745], ["C", 0.8333, 0.0, 0.4745], ["C", 0.6667, 0.1667, 0.4745], ["C", 0.8333, 0.5, 0.4745], ["C", 0.0, 0.8333, 0.4745], ["C", 0.0, 0.3333, 0.4745], ["Si", 0.1667, 0.6667, 0.4333], ["Si", 0.3333, 0.0, 0.4333], ["Si", 0.1667, 0.1667, 0.4333], ["Si", 0.3333, 0.5, 0.4333], ["Si", 0.5, 0.8333, 0.4333], ["Si", 0.5, 0.3333, 0.4333], ["Si", 0.6667, 0.6667, 0.4333], ["Si", 0.8333, 0.0, 0.4333], ["Si", 0.6667, 0.1667, 0.4333], ["Si", 0.8333, 0.5, 0.4333], ["Si", 0.0, 0.8333, 0.4333], ["Si", 0.0, 0.3333, 0.4333], ["C", 1.0, 0.5, 0.4197], ["C", 0.1667, 0.8333, 0.4197], ["C", 0.0, 0.0, 0.4197], ["C", 0.1667, 0.3333, 0.4197], ["C", 0.3333, 0.6667, 0.4197], ["C", 0.3333, 0.1667, 0.4197], ["C", 0.5, 0.5, 0.4197], ["C", 0.6667, 0.8333, 0.4197], ["C", 0.5, 1.0, 0.4197], ["C", 0.6667, 0.3333, 0.4197], ["C", 0.8333, 0.6667, 0.4197], ["C", 0.8333, 0.1667, 0.4197], ["Si", 1.0, 0.5, 0.3783], ["Si", 0.1667, 0.8333, 0.3783], ["Si", 0.0, 0.0, 0.3783], ["Si", 0.1667, 0.3333, 0.3783], ["Si", 0.3333, 0.6667, 0.3783], ["Si", 0.3333, 0.1667, 0.3783], ["Si", 0.5, 0.5, 0.3783], ["Si", 0.6667, 0.8333, 0.3783], ["Si", 0.5, 1.0, 0.3783], ["Si", 0.6667, 0.3333, 0.3783], ["Si", 0.8333, 0.6667, 0.3783], ["Si", 0.8333, 0.1667, 0.3783], ["C", 0.1667, 0.6667, 0.3646], ["C", 0.3333, 0.0, 0.3646], ["C", 0.1667, 0.1667, 0.3646], ["C", 0.3333, 0.5, 0.3646], ["C", 0.5, 0.8333, 0.3646], ["C", 0.5, 0.3333, 0.3646], ["C", 0.6667, 0.6667, 0.3646], ["C", 0.8333, 0.0, 0.3646], ["C", 0.6667, 0.1667, 0.3646], ["C", 0.8333, 0.5, 0.3646], ["C", 0.0, 0.8333, 0.3646], ["C", 0.0, 0.3333, 0.3646], ["H", 0.1667, 0.6667, 0.3412], ["H", 0.3333, 0.0, 0.3412], ["H", 0.1667, 0.1667, 0.3412], ["H", 0.3333, 0.5, 0.3412], ["H", 0.5, 0.8333, 0.3412], ["H", 0.5, 0.3333, 0.3412], ["H", 0.6667, 0.6667, 0.3412], ["H", 0.8333, 0.0, 0.3412], ["H", 0.6667, 0.1667, 0.3412], ["H", 0.8333, 0.5, 0.3412], ["H", 0.0, 0.8333, 0.3412], ["H", 0.0, 0.3333, 0.3412], ["Si", 0.0011, 0.4999, 0.9997], ["Si", 0.1612, 0.8321, 0.0006], ["Si", 0.0033, 0.0001, 0.9986], ["Si", 0.1691, 0.3339, 0.0017], ["Si", 0.3315, 0.6666, 0.0012], ["Si", 0.3349, 0.1732, 0.9987], ["Si", 0.4962, 0.5039, 0.0014], ["Si", 0.6628, 0.8372, 0.9995], ["Si", 0.494, 0.0009, 0.9993], ["Si", 0.6698, 0.3394, 0.9998], ["Si", 0.8269, 0.6711, 0.9974], ["Si", 0.8335, 0.1644, 0.9975], ["C", 0.1646, 0.6665, 0.0143], ["C", 0.3302, 0.0034, 0.0131], ["C", 0.1671, 0.1665, 0.0136], ["C", 0.3311, 0.5014, 0.0152], ["C", 0.4983, 0.8368, 0.0138], ["C", 0.5013, 0.3373, 0.0135], ["C", 0.6632, 0.6704, 0.0132], ["C", 0.8342, 0.0008, 0.0122], ["C", 0.6665, 0.1672, 0.0116], ["C", 0.8352, 0.5056, 0.0127], ["C", 0.996, 0.8326, 0.0133], ["C", 0.9982, 0.3311, 0.0127], ["Si", 0.1658, 0.6662, 0.0551], ["Si", 0.3327, 0.001, 0.0546], ["Si", 0.1668, 0.1658, 0.0548], ["Si", 0.3329, 0.5004, 0.0557], ["Si", 0.4998, 0.8341, 0.0549], ["Si", 0.5001, 0.3337, 0.0548], ["Si", 0.6664, 0.6675, 0.0547], ["Si", 0.8336, 0.0001, 0.0542], ["Si", 0.6667, 0.1662, 0.0541], ["Si", 0.8341, 0.5019, 0.0543], ["Si", 0.9988, 0.8326, 0.0545], ["Si", 0.9991, 0.3323, 0.0546], ["C", 0.1667, 0.5, 0.0686], ["C", 0.3333, 0.8333, 0.0686], ["C", 0.1667, 1.0, 0.0686], ["C", 0.3333, 0.3333, 0.0686], ["C", 0.5, 0.6667, 0.0686], ["C", 0.5, 0.1667, 0.0686], ["C", 0.6667, 0.5, 0.0686], ["C", 0.8333, 0.8333, 0.0686], ["C", 0.6667, 1.0, 0.0686], ["C", 0.8333, 0.3333, 0.0686], ["C", 0.0, 0.6667, 0.0686], ["C", 0.0, 0.1667, 0.0686], ["Si", 0.1667, 0.5, 0.1099], ["Si", 0.3333, 0.8333, 0.1099], ["Si", 0.1667, 1.0, 0.1099], ["Si", 0.3333, 0.3333, 0.1099], ["Si", 0.5, 0.6667, 0.1099], ["Si", 0.5, 0.1667, 0.1099], ["Si", 0.6667, 0.5, 0.1099], ["Si", 0.8333, 0.8333, 0.1099], ["Si", 0.6667, 1.0, 0.1099], ["Si", 0.8333, 0.3333, 0.1099], ["Si", 0.0, 0.6667, 0.1099], ["Si", 0.0, 0.1667, 0.1099], ["C", 0.1667, 0.6667, 0.1237], ["C", 0.3333, 0.0, 0.1237], ["C", 0.1667, 0.1667, 0.1237], ["C", 0.3333, 0.5, 0.1237], ["C", 0.5, 0.8333, 0.1237], ["C", 0.5, 0.3333, 0.1237], ["C", 0.6667, 0.6667, 0.1237], ["C", 0.8333, 0.0, 0.1237], ["C", 0.6667, 0.1667, 0.1237], ["C", 0.8333, 0.5, 0.1237], ["C", 0.0, 0.8333, 0.1237], ["C", 0.0, 0.3333, 0.1237], ["Si", 0.1667, 0.6667, 0.1649], ["Si", 0.3333, 0.0, 0.1649], ["Si", 0.1667, 0.1667, 0.1649], ["Si", 0.3333, 0.5, 0.1649], ["Si", 0.5, 0.8333, 0.1649], ["Si", 0.5, 0.3333, 0.1649], ["Si", 0.6667, 0.6667, 0.1649], ["Si", 0.8333, 0.0, 0.1649], ["Si", 0.6667, 0.1667, 0.1649], ["Si", 0.8333, 0.5, 0.1649], ["Si", 0.0, 0.8333, 0.1649], ["Si", 0.0, 0.3333, 0.1649], ["C", 1.0, 0.5, 0.1785], ["C", 0.1667, 0.8333, 0.1785], ["C", 0.0, 0.0, 0.1785], ["C", 0.1667, 0.3333, 0.1785], ["C", 0.3333, 0.6667, 0.1785], ["C", 0.3333, 0.1667, 0.1785], ["C", 0.5, 0.5, 0.1785], ["C", 0.6667, 0.8333, 0.1785], ["C", 0.5, 1.0, 0.1785], ["C", 0.6667, 0.3333, 0.1785], ["C", 0.8333, 0.6667, 0.1785], ["C", 0.8333, 0.1667, 0.1785], ["Si", 1.0, 0.5, 0.2198], ["Si", 0.1667, 0.8333, 0.2198], ["Si", 0.0, 0.0, 0.2198], ["Si", 0.1667, 0.3333, 0.2198], ["Si", 0.3333, 0.6667, 0.2198], ["Si", 0.3333, 0.1667, 0.2198], ["Si", 0.5, 0.5, 0.2198], ["Si", 0.6667, 0.8333, 0.2198], ["Si", 0.5, 1.0, 0.2198], ["Si", 0.6667, 0.3333, 0.2198], ["Si", 0.8333, 0.6667, 0.2198], ["Si", 0.8333, 0.1667, 0.2198], ["C", 0.1667, 0.6667, 0.2336], ["C", 0.3333, 0.0, 0.2336], ["C", 0.1667, 0.1667, 0.2336], ["C", 0.3333, 0.5, 0.2336], ["C", 0.5, 0.8333, 0.2336], ["C", 0.5, 0.3333, 0.2336], ["C", 0.6667, 0.6667, 0.2336], ["C", 0.8333, 0.0, 0.2336], ["C", 0.6667, 0.1667, 0.2336], ["C", 0.8333, 0.5, 0.2336], ["C", 0.0, 0.8333, 0.2336], ["C", 0.0, 0.3333, 0.2336], ["H", 0.1667, 0.6667, 0.257], ["H", 0.3333, 0.0, 0.257], ["H", 0.1667, 0.1667, 0.257], ["H", 0.3333, 0.5, 0.257], ["H", 0.5, 0.8333, 0.257], ["H", 0.5, 0.3333, 0.257], ["H", 0.6667, 0.6667, 0.257], ["H", 0.8333, 0.0, 0.257], ["H", 0.6667, 0.1667, 0.257], ["H", 0.8333, 0.5, 0.257], ["H", 0.0, 0.8333, 0.257], ["H", 0.0, 0.3333, 0.257], ["O", 0.234, 0.4933, 0.7811], ["Ho", 0.0098, 0.3835, 0.6833], ["Ho", 0.9158, 0.0184, 0.8751], ["Ho", 0.38, 0.7343, 0.7533], ["Ho", 0.1603, 0.1391, 0.6641], ["O", 0.5143, 0.0062, 0.6353], ["N", 0.756, 0.9858, 0.8407], ["O", 0.8289, 0.9048, 0.9181], ["Ho", 0.0038, 0.838, 0.8142], ["N", 0.0161, 0.8177, 0.7452], ["O", 0.1888, 0.3399, 0.6351], ["Al", 0.7714, 0.36, 0.7762], ["O", 0.241, 0.3532, 0.9122], ["O", 0.1493, 0.5022, 0.841], ["Ho", 0.6302, 0.0566, 0.7208], ["Al", 0.7408, 0.1459, 0.8325], ["Al", 0.9881, 0.4892, 0.8285], ["O", 0.3371, 0.3378, 0.6814], ["O", 0.8394, 0.1538, 0.9602], ["Ho", 0.0519, 0.3459, 0.9328], ["O", 0.6328, 0.2359, 0.7502], ["O", 0.5019, 0.4093, 0.9181], ["O", 0.9986, 0.6179, 0.6897], ["O", 0.011, 0.4934, 0.9013], ["N", 0.6914, 0.259, 0.6893], ["Al", 0.6757, 0.1573, 0.6545], ["O", 0.6815, 0.0089, 0.676], ["O", 0.3312, 0.6753, 0.9658], ["O", 0.5197, 0.8583, 0.7932], ["O", 0.4653, 0.8307, 0.7125], ["O", 0.9184, 0.2041, 0.8957], ["Ho", 0.5047, 0.0637, 0.7885], ["O", 0.4922, 0.319, 0.855], ["Al", 0.8622, 0.331, 0.8857], ["O", 0.1489, 0.6358, 0.745], ["N", 0.7647, 0.7184, 0.793], ["O", 0.5365, 0.6667, 0.8851], ["O", 0.6814, 0.3504, 0.9645], ["Ho", 0.53, 0.2119, 0.9312], ["O", 0.3931, 0.063, 0.897], ["Al", 0.0788, 0.4657, 0.7622], ["O", 0.2984, 0.7846, 0.9145], ["Ho", 0.5293, 0.3392, 0.6635], ["Al", 0.4421, 0.9272, 0.8959], ["Al", 0.9451, 0.8452, 0.9394], ["N", 0.8304, 0.5119, 0.746], ["O", 0.7446, 0.1675, 0.7938], ["O", 0.0126, 0.6616, 0.8372], ["Ho", 0.8619, 0.5239, 0.9358], ["O", 0.8218, 0.1549, 0.6333], ["N", 0.8126, 0.6809, 0.9598], ["Ho", 0.2243, 0.0145, 0.7486], ["Ho", 0.1201, 0.7094, 0.8822], ["O", 0.3435, 0.6437, 0.6347], ["O", 0.235, 0.5018, 0.6863], ["O", 0.9858, 0.7519, 0.9116], ["Al", 0.2489, 0.4573, 0.818], ["O", 0.9704, 0.1506, 0.681], ["O", 0.3418, 0.1691, 0.6352], ["O", 0.3906, 0.9566, 0.7503], ["O", 0.0447, 0.3496, 0.7323], ["Al", 0.3131, 0.8166, 0.9514], ["Ho", 0.6132, 0.6625, 0.9319], ["Al", 0.995, 0.6585, 0.6527], ["Ho", 0.3335, 0.0781, 0.8533], ["O", 0.7376, 0.7308, 0.7309], ["O", 0.5566, 0.124, 0.836], ["O", 0.6665, 0.302, 0.6325], ["O", 0.779, 0.0113, 0.7428], ["O", 0.9941, 0.5043, 0.6363], ["O", 0.2919, 0.2446, 0.7657], ["Ho", 0.5459, 0.5194, 0.7898], ["Ho", 0.4047, 0.4403, 0.8771], ["O", 0.0155, 0.034, 0.7911], ["O", 0.1883, 0.3353, 0.9662], ["O", 0.6766, 0.8385, 0.6328], ["O", 0.452, 0.5541, 0.7439], ["O", 0.8341, 0.6606, 0.636], ["Ho", 0.777, 0.9551, 0.7881], ["Al", 0.0105, 0.655, 0.7281], ["O", 0.1584, 0.0959, 0.7121], ["O", 0.4778, 0.5091, 0.9657], ["N", 0.8221, 0.3383, 0.847], ["O", 0.6469, 0.3778, 0.8015], ["Al", 0.7392, 0.9947, 0.937], ["O", 0.0028, 0.4864, 0.9637], ["Ho", 0.5245, 0.7883, 0.8439], ["O", 0.373, 0.8568, 0.8603], ["Al", 0.6952, 0.3727, 0.7205], ["O", 0.1417, 0.8118, 0.6361], ["O", 0.2681, 0.0365, 0.8034], ["O", 0.4688, 0.9902, 0.963], ["Al", 0.3429, 0.4857, 0.6574], ["O", 0.9548, 0.4415, 0.7906], ["Al", 0.8348, 0.0088, 0.6562], ["Ho", 0.4728, 0.813, 0.6673], ["O", 0.73, 0.3327, 0.9074], ["O", 0.4402, 0.5649, 0.8259], ["O", 0.0152, 0.9951, 0.9632], ["Al", 0.83, 0.6882, 0.7572], ["O", 0.545, 0.6577, 0.6809], ["O", 0.5964, 0.4519, 0.7067], ["O", 0.8296, 0.8509, 0.6751], ["O", 0.0809, 0.9661, 0.8549], ["Al", 0.3436, 0.3533, 0.9442], ["Al", 0.1969, 0.1652, 0.7983], ["Al", 0.6398, 0.3206, 0.8385], ["O", 0.655, 0.8468, 0.9631], ["Al", 0.6887, 0.6972, 0.6536], ["O", 0.163, 0.8235, 0.965], ["Al", 0.5787, 0.6047, 0.7151], ["Ho", 0.9099, 0.9495, 0.717], ["N", 0.5246, 0.5155, 0.6366], ["Ho", 0.2508, 0.3464, 0.726], ["O", 0.3515, 0.2027, 0.9624], ["O", 0.983, 0.0155, 0.6322], ["O", 0.6112, 0.9866, 0.9117], ["O", 0.2284, 0.2859, 0.8265]]}, "definitions": "The barrier for holes is the channel's valence edge less the insulator's, and that for electrons is the insulator's conduction edge less the channel's. By our own rule, the glass's valence edge passes over one filled level for every 20 anions, which in oxides usually puts it 0.2 to 0.7 eV under the highest, and with nitrogen can put it further. Its conduction edge passes over up to as many empty levels that are spread over fewer than ten atoms.", "run_times": ["r²SCAN and HSE06 on the channel's crystal in our DFT code (8 atoms): 8 s on 16 vCPUs (Intel Xeon).", "melt, quench and vibrations of the glass with PET-MAD, 6 runs (107 atoms): 2,493 to 2,924 s each on 4 vCPUs (AMD EPYC).", "r²SCAN relaxation of the glass in our DFT code, 6 runs (107 atoms): 210 to 555 s each on 16 vCPUs (Intel Xeon).", "levels of the glass in our DFT code, once with HSE06 and twice with dielectric-dependent PBE0, 6 runs (107 atoms): 309 to 579 s each on 16 vCPUs (Intel Xeon).", "melt and quench of the insulator on the channel with PET-MAD, 10 runs (286 atoms): 838 to 1,569 s each on 16 vCPUs (AMD EPYC, Intel Xeon).", "r²SCAN relaxation of the stack in our DFT code, 10 runs (382 atoms): 249 to 784 s each on 16 vCPUs (Intel Xeon)."]}